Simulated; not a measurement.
{"film": "amorphous In–Ga oxide (In:Ga = 1:2)", "defect": "an oxygen vacancy", "method": "Plane-wave PAW DFT in VASP 6.6.1, with the potentials In_d, Ga_d_GW, Zn, O and H, at 450 eV, in a periodic amorphous cell of about 72 metal atoms, made self-consistent at the one k-point (¼, ¼, ¼). Each run begins with a rough one in PBEsol, which in a charged cell gives a BRMIX warning, as it starts from neutral atoms. Every run is a single point at a structure that r²SCAN relaxed in our DFT code, in a cell that a learned potential had quenched. A defect's structure is a minimum from a search about one site. It needn't be the lowest there, nor its charge the stable one. The cell has one defect for about 100 O, and a uniform background cancels any charge. Its O are matched to the perfect film's by the least movement, which also names any vacant site, and a distance from the defect is from the nearest of that site and its H. The O K edge is the absorption of X-rays by one O's 1s electron, in the dipole approximation, as the mean of three polarisations. The cell is made self-consistent, without spin, with a whole 1s electron or half of one taken from that O and from the cell, in the meta-GGA r²SCAN or LAK. With that density held, the empty levels are found at four special k-points. A line's energy is its level, plus the cost in total energy of the whole hole in the same functional, plus one constant for each method, which puts crystalline ZnO's highest peak at 537.6 eV, the median of seven published spectra, which span 1.1 eV. Lines are Gaussians, 1 eV wide at half height, and there are no vibrations or excitations of a second electron. Everything is for 528 to 548 eV. The edge is where the cross-section first reaches 0.25 Mb, the mean energy is weighted by it, and a peak is a maximum that stands out by 3% of the highest. An initial-state shift is the depth of r²SCAN's 1s level with no hole, less the mean in the perfect cell. For that, the levels of the half of the atoms that lie furthest from the defect are aligned with the perfect cell's. The O is the hydroxyl's, or at a vacancy the one within 4 Å whose level the vacancy changes most, up or down. It's compared with the O at the same site of the perfect film. A film's spectrum would be the mean over all its O. In, Ga and Zn count as bonded to O within 2.65, 2.35 and 2.5 Å, and to H within 2.45, 2.2 and 2.25, and H to O within 1.3.", "film's_making": "The film is modelled by 8 cubic, periodic and stoichiometric cells of 180 atoms, with no surface and no hydrogen of their own. A learned potential cooled each from a melt, at 10 K/ps from 1,900 to 700 K, at no pressure. r²SCAN relaxed the cells to zero pressure, though a cube keeps a shear stress of about 1 GPa, and aged them: it put a vacancy (neutral, and +2) or a proton at each O, or a hydride beside each metal atom, relaxed, undid that and relaxed again, and kept any form that was over 0.04 eV lower with no O–O or metal–metal bond. A wider search can still find lower ones. A sputtered or ALD film isn't made so, and its structure may differ.", "known_errors": "At three sites in r²SCAN with a whole hole, a 3×3×3 mesh in place of the four k-points changed the cross-section by 1% on average, and moved the edge and peaks by at most 0.1 eV, though a faint peak can come or go. No larger cell was tried, and no second code has repeated a spectrum.", "lab_check": "Six measured peaks of crystalline β-Ga₂O₃, In₂O₃ and Mg(OH)₂ were compared with our nearest ones. On the scale that we had fixed beforehand, from the highest peaks of ZnO and MgO, r²SCAN's with a whole hole were 1.0 eV off on average, or 30% of the peaks' spacing, which misses our bar of 15%. That matched different peaks of MgO, so after seeing the spectra we set the scale here on ZnO alone. On it the miss is 0.5 eV (15%) with a whole hole in either functional, which is no fresh test. Half a hole does as well on the oxides, but gives no separate first peak in the hydroxide. The heights weren't checked, and we found no measured spectrum of a film like these or of a defect.", "series": "O K edges: oxygen vacancies in amorphous In–Ga oxide (In:Ga = 1:2)", "cell": {"name": "cell 5, site 87", "atoms_with_no_defect": "In24 Ga48 O108", "side_Å": 13.04, "film's_density_g/cm³": 5.82}, "charge": "0", "metals_about_the_vacant_site_in_the_perfect_film": "In2Ga2", "atoms_within_4_Å_of_the_defect_or_described_below,_by_their_numbers_in_this_cell,_xyz_in_Å": "the vacant site: 0.00 0.00 0.00; Ga 69: -1.14 0.79 0.57; In 12: -0.42 -1.20 -1.30; In 13: 1.56 -1.02 1.17; O 97: 0.39 0.44 -2.40; Ga 34: 1.85 1.12 -1.35; O 101: 2.52 0.71 0.29; O 132: -0.31 1.76 1.95; O 93: 1.88 -1.84 -0.76; O 178: -2.94 0.12 0.72; O 177: -1.99 2.28 -0.21; O 153: 0.23 -2.66 1.90; O 112: 1.00 -0.35 3.16; O 164: -2.45 -1.91 -1.23; O 144: 1.35 2.86 -1.62; Ga 28: -0.38 0.87 3.60; O 79: -1.83 -0.36 3.24; O 175: 0.11 -2.70 -2.62; Ga 60: -3.42 -1.60 0.29; Ga 55: -3.65 1.44 -0.46", "O": "atom 101", "is": "the most changed O within 4 Å", "neighbours_(and_how_many_O_each_metal_has)": "Ga at 1.83 Å (4 O), Ga at 1.86 Å (4 O), In at 2.17 Å (5 O)", "from_the_defect_Å": 2.64, "in_the_perfect_film": "Ga at 1.83 Å (4 O), Ga at 1.87 Å (5 O), In at 2.16 Å (6 O)", "moved_from_there_Å": 0.14, "initial-state_shift_in_r²SCAN_eV": 0.75, "of_which_the_change_from_the_perfect_film_eV": 0.57, "absorption_in_the_perfect_film": {"cross-section_in_Mb_at_every_0.5_eV_from_528_eV": {"r²SCAN, whole hole": "0.00 0.00 0.00 0.00 0.00 0.00 0.00 0.01 0.05 0.14 0.36 0.72 1.12 1.23 1.06 0.94 0.89 0.85 0.93 0.90 0.75 0.63 0.59 0.65 0.66 0.60 0.57 0.53 0.45 0.37 0.30 0.29 0.30 0.30 0.29 0.31 0.30 0.29 0.29 0.32 0.37", "r²SCAN, half a hole": "0.00 0.00 0.00 0.00 0.00 0.00 0.01 0.03 0.07 0.15 0.31 0.54 0.77 0.98 1.07 1.12 1.00 0.92 1.05 1.13 0.98 0.80 0.81 0.89 0.85 0.80 0.78 0.72 0.60 0.48 0.42 0.40 0.38 0.35 0.35 0.36 0.35 0.34 0.35 0.37 0.40", "LAK, whole hole": "0.00 0.00 0.00 0.00 0.00 0.00 0.00 0.01 0.05 0.16 0.37 0.72 1.11 1.22 1.07 0.97 0.92 0.90 0.91 0.80 0.66 0.57 0.54 0.61 0.61 0.55 0.53 0.51 0.45 0.37 0.30 0.29 0.31 0.30 0.29 0.31 0.30 0.28 0.29 0.32 0.37"}, "peaks_in_eV_(and_Mb)": {"r²SCAN, whole hole": "534.4 (1.24), 537.2 (0.94), 539.7 (0.67)", "r²SCAN, half a hole": "535.4 (1.12), 537.4 (1.13), 539.5 (0.89)", "LAK, whole hole": "534.4 (1.22), 539.7 (0.62)"}, "edge_eV": {"r²SCAN, whole hole": 532.79, "r²SCAN, half a hole": 532.84, "LAK, whole hole": 532.75}, "mean_energy_eV": {"r²SCAN, whole hole": 538.58, "r²SCAN, half a hole": 539.01, "LAK, whole hole": 538.54}}, "absorption_with_the_defect": {"cross-section_in_Mb_at_every_0.5_eV_from_528_eV": {"r²SCAN, whole hole": "0.00 0.00 0.00 0.00 0.00 0.00 0.00 0.00 0.04 0.22 0.56 0.87 1.03 0.99 0.95 1.16 1.08 0.87 0.80 0.75 0.75 0.67 0.58 0.59 0.60 0.54 0.50 0.48 0.42 0.36 0.33 0.30 0.30 0.29 0.25 0.23 0.24 0.25 0.26 0.30 0.35", "r²SCAN, half a hole": "0.00 0.00 0.00 0.00 0.00 0.00 0.00 0.02 0.09 0.26 0.50 0.70 0.75 0.71 0.89 1.32 1.35 1.10 0.94 0.94 0.96 0.86 0.77 0.80 0.81 0.75 0.71 0.64 0.54 0.47 0.41 0.39 0.37 0.32 0.29 0.29 0.28 0.28 0.30 0.34 0.38", "LAK, whole hole": "0.00 0.00 0.00 0.00 0.00 0.00 0.00 0.01 0.05 0.24 0.56 0.86 1.03 0.99 0.98 1.15 1.03 0.86 0.80 0.73 0.70 0.61 0.53 0.53 0.56 0.52 0.48 0.46 0.41 0.36 0.33 0.30 0.30 0.29 0.25 0.23 0.24 0.24 0.26 0.29 0.35"}, "peaks_in_eV_(and_Mb)": {"r²SCAN, whole hole": "534.1 (1.04), 535.6 (1.18)", "r²SCAN, half a hole": "533.9 (0.76), 535.7 (1.40), 537.8 (0.97), 539.8 (0.82)", "LAK, whole hole": "534.1 (1.04), 535.6 (1.16), 539.9 (0.56)"}, "edge_eV": {"r²SCAN, whole hole": 532.55, "r²SCAN, half a hole": 532.47, "LAK, whole hole": 532.52}, "mean_energy_eV": {"r²SCAN, whole hole": 538.36, "r²SCAN, half a hole": 538.73, "LAK, whole hole": 538.31}}, "change_from_the_perfect_film_eV": {"edge": {"r²SCAN, whole hole": -0.23, "r²SCAN, half a hole": -0.36, "LAK, whole hole": -0.24}, "mean energy": {"r²SCAN, whole hole": -0.22, "r²SCAN, half a hole": -0.29, "LAK, whole hole": -0.23}}, "run_times": ["r²SCAN ground state, with core levels and field gradients, in VASP, 2 runs (179 to 180 atoms): 529 to 662 s each on 16 vCPUs (Intel Xeon).", "r²SCAN single point with a core hole, and its absorption at that density, in VASP, 2 runs (179 to 180 atoms): 2,586 to 2,897 s each on 16 vCPUs (AMD EPYC).", "r²SCAN single point with half a core hole, and its absorption at that density, in VASP, 2 runs (179 to 180 atoms): 2,332 to 4,541 s each on 16 vCPUs (AMD EPYC).", "LAK single point with a core hole, and its absorption at that density, in VASP, 2 runs (179 to 180 atoms): 2,189 to 2,761 s each on 16 vCPUs (AMD EPYC, Intel Xeon).", "LAK ground state, with core levels and field gradients, in VASP, 2 runs (179 to 180 atoms): 647 to 1,024 s each on 16 vCPUs (AMD EPYC, Intel Xeon)."]}